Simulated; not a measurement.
{"formula": "BaAg2Zn3", "space_group": "Cmcm", "property": "orbital make-up of the electronic states", "method": {"name": "r²SCAN, with Löwdin's projections of the states", "program": "our DFT code", "known_error": "In our tests on 61 crystals, our DFT code and VASP agreed within 0.05 eV on a centre and 1 point on a share nine times in ten, but another choice of orbitals often changes a share by 10 to 60% of itself, and typically moves a centre by 0.1 eV, or by 0.3 for an early metal's d and 0.7 for a metal's p."}, "notes": ["Our DFT code projects the states on free atoms' orbitals, made orthogonal by Löwdin's method, and our own script averages over energy, so counts and shares are approximate.", "A shell's centre is the mean energy of the middle 80% of its filled states, over all its element's atoms, and its marks are the means around their 10% and 90% points. Its count includes its share of the bonds, so a formally empty shell has one too.", "In our tests against measurement (in arXiv:1505.05245 and arXiv:2007.11150), r²SCAN put the d states of Zn and Cd 1.6 to 3.2 eV too high.", "Energies are from the Fermi level, and states are counted down to −12 eV, or −17 for Ba 5p and Zn 3d. A shell may have gaps between its marks, so its centre is a mean and needn't be a level. Weight in a distant band can pull a mark far out, and the centre too.", "Densities of states are of both spins, and are converged to about 5%, except beside narrow peaks and in dips. Those at the Fermi level are averaged over about 0.1 eV, so beside a steep edge they take in its tail.", "The empty d shell of Ba is projected on for the shares, and not for the counts.", "The d shell of Ba is wide enough to take in part of the neighbours' states, so its weight at the Fermi level can be too high.", "These states are calculated without spin–orbit coupling, which would split Ba 5p."], "caution": "Some of these results are doubtful; see the notes after them.", "values": {"filled_shells": {"Ba 5p": {"electrons_per_atom": 6.0, "centre_eV": -13.96, "lower_mark_eV": -14.1, "upper_mark_eV": -13.8}, "Ag 4d": {"electrons_per_atom": 9.9, "centre_eV": -5.14, "lower_mark_eV": -6.3, "upper_mark_eV": -4.3}, "Zn 3d": {"electrons_per_atom": 10.0, "centre_eV": -7.49, "lower_mark_eV": -7.9, "upper_mark_eV": -7.0}}, "states_at_the_fermi_level_per_eV_per_atom": 0.46, "mean_states_per_eV_per_atom_in_ranges_from_the_fermi_level": {"−1.5 to 0 eV": 0.39, "−0.3 to 0 eV": 0.47, "0 to 0.3 eV": 0.42, "0 to 1.5 eV": 0.38}, "shares_at_the_fermi_level_percent": {"Ba 5d": 33, "Ag 4d": 3, "Zn 3d": 1, "the rest": 64}, "states_at_the_fermi_level_per_eV_per_atom_of_its_element": {"Ba 5d": 0.91, "Ag 4d": 0.041, "Zn 3d": 0.006}}, "structure": {"cell": {"a": 10.669, "b": 8.41, "c": 5.738}, "sites": [["Ba", "4c", 0, 0.1741, 0.25], ["Ag", "8e", 0.2941, 0, 0], ["Zn", "4c", 0, 0.5857, 0.25], ["Zn", "8g", 0.1841, 0.7759, 0.25]], "relaxed_in": "r²SCAN", "starting_structure": "a calculated one from the Alexandria database"}, "ground_state": {"method": "r²SCAN", "program": "our DFT code", "energy_above_hull_meV_per_atom": 34, "magnetic_order": "none"}, "notes_on_the_results": {"notes": ["Within 1.5 eV of the Fermi level the density of states, per eV and atom and averaged over about 0.1 eV, is highest (0.56) at +0.55 eV. It stays above half of that from −1.73 to +1.23 eV. Within 1.5 eV of the Fermi level it is lowest (0.26) at +1.30 eV.", "The rest of the states lies in shells that aren't named, such as most elements' outer s, or in no orbital, as between the atoms. At the Fermi level it is so large that the named shells are a poor description. Most metals' empty p shells aren't projected on, so their neighbours' counts and shares take in part of that weight."]}, "run_times": {"this_property": ["Our DFT code, r²SCAN single point with density of states, 2 runs (12 atoms, 6×6×6 k-mesh, 1,200-point k-mesh for the density of states): 32 to 47 s each on 16 vCPUs.", "Of these, the runs added for the analysis of the shells used 8.5 vCPU-minutes.", "Of these, the runs added for the analysis of the Fermi level used 13 vCPU-minutes."]}}